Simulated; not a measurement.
{"formula": "K3CdB5O10", "space_group": "P2_1/c", "property": "relaxed structure and ground state", "method": {"name": "PBEsol", "program": "VASP 6.6.1", "in_general": "The crystal is relaxed with density functional theory in VASP, a plane-wave PAW code, using PBEsol, a GGA functional, with spin. DFT starts from a learned potential's guess (PET-MAD or PET-OMat) where that lies near the starting structure, and from the starting structure too where the guess goes far. A few collinear magnetic orders are tried wherever a moment survives, and the relaxation keeps the starting symmetry unless such an order lowers it. All this is at 0 K, for perfectly ordered crystals, without zero-point energy, spin–orbit coupling, a Hubbard U or long-range dispersion forces. VASP gives the energies, forces and stresses, and our own optimiser moves the atoms and the cell, with the stress corrected for the finite cutoff."}, "structure": {"cell": {"a": 7.561, "b": 19.304, "c": 8.43, "beta": 118.49}, "sites": [["K", "4e", 0.1648, 0.0742, 0.1431], ["K", "4e", 0.1674, 0.076, 0.6725], ["K", "4e", 0.2579, 0.7518, 0.0922], ["Cd", "4e", 0.3327, 0.6024, 0.3657], ["B", "4e", 0.0872, 0.1971, 0.3394], ["B", "4e", 0.3339, 0.21, -0.0213], ["B", "4e", 0.3196, 0.5791, 1.0086], ["B", "4e", 0.3274, 0.5793, 0.7203], ["B", "4e", 0.4515, 0.1645, 0.535], ["O", "4e", 0.1339, 0.232, 0.8731], ["O", "4e", 0.0993, 0.6803, 0.2833], ["O", "4e", 0.2349, 0.1484, 0.4352], ["O", "4e", 0.2432, 0.5515, 0.1096], ["O", "4e", 0.2545, 0.5521, 0.8339], ["O", "4e", 0.2577, 0.5508, 0.5555], ["O", "4e", 0.3662, 0.1414, 0.0001], ["O", "4e", 0.4841, 0.2402, 0.5513], ["O", "4e", 0.4503, 0.6348, 0.0651], ["O", "4e", 0.4629, 0.6336, 0.7826]], "relaxed_in": "PBEsol", "starting_structure": "a measured one from the Crystallography Open Database", "before_relaxation": {"space_group": "P2_1/c", "cell": {"a": 7.671, "b": 19.177, "c": 8.287, "beta": 120.98}, "sites": [["K", "4e", 0.1346, 0.0781, 0.1411], ["K", "4e", 0.1557, 0.0655, 0.7015], ["K", "4e", 0.2741, 0.7474, 0.0544], ["Cd", "4e", 0.3726, 0.5973, 0.3479], ["B", "4e", 0.0626, 0.1896, 0.3656], ["B", "4e", 0.309, 0.2165, 0.0004], ["B", "4e", 0.3367, 0.5742, 0.9767], ["B", "4e", 0.3502, 0.5694, 0.6865], ["B", "4e", 0.4313, 0.1584, 0.5632], ["O", "4e", 0.108, 0.2398, 0.8995], ["O", "4e", 0.1278, 0.6717, 0.2573], ["O", "4e", 0.213, 0.1415, 0.4584], ["O", "4e", 0.2631, 0.5475, 0.0768], ["O", "4e", 0.2666, 0.5473, 0.794], ["O", "4e", 0.2968, 0.5353, 0.5273], ["O", "4e", 0.3392, 0.1478, 0.0156], ["O", "4e", 0.4624, 0.2343, 0.5782], ["O", "4e", 0.4744, 0.6282, 0.0375], ["O", "4e", 0.4754, 0.6268, 0.7457]]}}, "values": {"volume_Å3_per_atom": 14.23, "density_g_per_cm3": 2.73, "formation_energy_eV_per_atom": -2.285, "band_gap_eV": 3.79, "least_direct_gap_eV": 3.88, "magnetic_order": "none"}, "measured": ["Measured at an unlisted temperature: a = 7.671 Å, b = 19.177 Å, c = 8.287 Å and β = 120.98° (Yu et al., Journal of Solid State Chemistry, 2011; COD 1563216). The relaxed volume is 3.5% larger. In the measured cell, the relaxed fractional coordinates put the farthest atom 0.55 Å from its measured place. One K atom's nearest B in the measured crystal lies at 3.18 Å, and in the relaxed one those two lie 3.11 Å apart. Either the calculation or the measurement may be at fault, since published coordinates are often much less sure than the cell."], "notes_on_the_results": {"notes": ["Relaxed K₃CdB₅O₁₀: space group P2_1/c, 76 atoms in the primitive cell, 14.23 Å³ per atom, 2.73 g/cm³", "Neighbours: K1 has 7 O at 2.67 to 3.12 Å [2 more O at 3.74 to 3.77 Å]. K2 has 7 O at 2.64 to 3.52 Å [3 more O at 3.84 to 3.94 Å]. K3 has 7 O (6 at 2.64 to 2.79 and 1 at 3.13 Å) [1 more O at 3.64 Å]. Cd has 4 O (1 at 2.14, 2 at 2.17 and 1 at 2.18 Å) [CdO₄, with angles of 95 to 117°]. B1, B2, B3 and B4 have 3 O at 1.33 to 1.41 Å. B5 has 4 O (1 at 1.47 and 3 at 1.48 Å). O1 and O5 have 2 B at 1.41 Å (121° apart) and 2 K (1 at 2.82 to 3.13 and 1 at 3.20 to 3.52 Å). O2 has 1 B at 1.33 Å, 1 Cd at 2.17 Å (B–O–Cd 145°) and 3 K (1 at 2.64, 1 at 2.79 and 1 at 3.12 Å). O3, O8 and O10 have 2 B at 1.38 to 1.48 Å (124 to 125° apart) and 2 K at 2.67 to 2.86 Å. O4, O6 and O7 have 1 B at 1.34 to 1.35 Å, 1 Cd at 2.14 to 2.18 Å (B–O–Cd 115 to 120°) and 2 K at 2.64 to 2.91 Å. O9 has 2 B at 1.38 and 1.48 Å (125° apart) and 2 K at 2.75 and 3.01 Å. The shortest K–B distance is 3.11 Å, K–Cd 3.57 Å and K–K 3.81 Å.", "DFT ends in this structure from a learned potential's guess, which lay near the starting structure.", "Formation energy: −2.285 eV per atom, from bcc K (space group Im-3m), hcp Cd (space group P6_3/mmc), α-rhombohedral B (space group R-3m) and O₂ molecules.", "Magnetism: no moments survive from a start with parallel spins.", "Band gap (PBEsol): 3.79 eV, indirect, from a point near k = (0.28, 0, −0.45) to Γ. The least direct gap is 3.88 eV, at Γ. Here k is in the reciprocal axes of the conventional cell."]}, "run_times": {"this_calculation": ["The learned potential PET-MAD, first guess at the structure, which DFT may not use (76 atoms): 24 s on 4 vCPUs (Intel Xeon).", "VASP, PBEsol single point, 2 runs (76 atoms): 16 min (20 k-points) and 29 min (9 k-points, spin-polarised, light settings) on 32 vCPUs.", "The learned potential PET-OMat, finite-difference Hessian to precondition DFT's relaxation (76 atoms): 25 s on 4 vCPUs (Intel Xeon).", "VASP, PBEsol relaxation (76 atoms, 9 k-points, 11 steps): 93 min on 32 vCPUs (AMD EPYC).", "VASP, PBEsol single point with band energies (76 atoms, 10 k-points, bands at 58 k-points): 38 min on 32 vCPUs (AMD EPYC).", "Together these used 95 vCPU-hours."]}}